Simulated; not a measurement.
{"formula": "YB2", "space_group": "P6/mmm", "property": "relaxed structure and ground state", "method": {"name": "PBE0", "program": "dft", "in_general": "The crystal is relaxed with density functional theory in a plane-wave PAW code, using PBE0, a hybrid functional with a quarter of exact exchange, with spin. DFT starts from a learned potential's guess (PET-MAD or PET-OMat) where that lies near the starting structure, and from the starting structure too where the guess goes far. A few collinear magnetic orders are tried wherever a moment survives, and the relaxation keeps the starting symmetry unless such an order lowers it. All this is at 0 K, for perfectly ordered crystals, without zero-point energy, spin–orbit coupling, a Hubbard U or long-range dispersion forces. Here r²SCAN relaxes each crystal first and searches its magnetic orders. PBE0 then relaxes it again on a coarser k-mesh, and its energy is corrected to the usual mesh by the change that r²SCAN shows between the two. In HSE06, where we tested it, that leaves an error of about 2 meV per atom in an insulator, and up to 20 in a metal. Where both functionals give a crystal no moments and a gap of over 0.15 eV, and r²SCAN shows that the coarser mesh displaces its structure, that is corrected in the same way."}, "notes": ["PBE0 began from r²SCAN's result, and ran on a coarser k-mesh. Its energy is corrected to the usual mesh by the change that r²SCAN shows between the two, which in a metal leaves it uncertain by 5 to 20 meV per atom."], "structure": {"cell": {"a": 3.288, "c": 3.846}, "sites": [["Y", "1a", 0, 0, 0], ["B", "2d", "1/3", "2/3", 0.5]], "relaxed_in": "PBE0", "starting_structure": "a measured one from the Crystallography Open Database", "before_relaxation": {"space_group": "P6/mmm", "cell": {"a": 3.304, "c": 3.846}, "sites": [["Y", "1a", 0, 0, 0], ["B", "2d", "1/3", "2/3", 0.5]]}}, "values": {"volume_Å3_per_atom": 12.01, "density_g_per_cm3": 5.1, "formation_energy_eV_per_atom": -0.605, "band_gap_eV": 0.0, "magnetic_order": "none"}, "measured": ["Measured at an unlisted temperature: a = 3.304 Å and c = 3.846 Å (High Temperatures-High Pressures 22, 453, 1990; COD 1510853). The relaxed volume is 1.0% smaller."], "notes_on_the_results": {"notes": ["Relaxed YB₂: space group P6/mmm, 3 atoms in the primitive cell, 12.01 Å³ per atom, 5.10 g/cm³", "Neighbours: Y has 12 B at 2.70 Å and 6 Y at 3.29 Å. B has 3 B at 1.90 Å and 6 Y at 2.70 Å.", "Formation energy: −0.605 eV per atom, from hcp Y (space group P6_3/mmc, ferromagnetic in the lowest state that our search found in PBE0, unlike the real metal) and α-rhombohedral B (space group R-3m).", "Magnetism: no moments. No lower state with moments came from a search in r²SCAN.", "r²SCAN had relaxed the crystal to 12.15 Å³ per atom.", "Band gap (PBE0): none, so it is a metal."]}, "run_times": {"this_calculation": ["r²SCAN single point, 6 runs (3 atoms): from 3 s (294 k-points, spin-polarised) to 5 s (6,800 k-points) on 4 vCPUs (AMD EPYC), summing to 20 s.", "r²SCAN relaxation, 2 runs (3 atoms): 4 s (1,210 k-points, 5 steps) and 7 s (6,800 k-points, 4 steps) on 4 vCPUs (AMD EPYC).", "PBE0 relaxation (3 atoms, 800 k-points, 6 steps): 82 s on 16 vCPUs (Intel Xeon).", "Together these used 24 vCPU-minutes."]}}